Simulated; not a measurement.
{"formula": "NaRhSeS", "space_group": "R3m", "property": "effective masses", "method": {"name": "r²SCAN without spin–orbit coupling or phonons, as the bare bands' conductivity masses, averaged over each edge's carriers at 300 K", "program": "The DFT code and BoltzTraP2 26.3.1", "known_error": "We have no test on the edges of a gap that may lie between d levels, whose masses depend strongly on the functional."}, "notes": ["A carrier's mass is the harmonic mean over directions.", "The distance to the next band is the least at one k-point, among the states within 0.1 eV of the edge.", "Coordinates of k are in the reciprocal axes of the conventional cell."], "caution": "Some of these results are doubtful; see the notes after them.", "structure": {"cell": {"a": 3.674, "c": 19.879}, "sites": [["Na", "3a", 0, 0, 0], ["Rh", "3a", 0, 0, 0.1572], ["Se", "3a", 0, 0, 0.5559], ["S", "3a", 0, 0, 0.764]], "relaxed_in": "r²SCAN", "starting_structure": "a calculated one from the Alexandria database"}, "values": {"electron_mass_mₑ": 0.36, "electron_masses_by_direction_mₑ": {"in the ab plane": 0.32, "along c": 0.47}, "electron_density_of_states_mass_mₑ": 1.2, "effective_density_of_conduction_states_at_300_K_per_cm3": 3.3e+19, "conduction_bottom_at": "near k = (0, 0.26, 0.97)", "distance_to_the_next_conduction_band_eV": 1.34, "hole_mass_mₑ": 1.6, "hole_masses_by_direction_mₑ": {"in the ab plane": 1.5, "along c": 2.0}, "hole_density_of_states_mass_mₑ": 6.4, "effective_density_of_valence_states_at_300_K_per_cm3": 4.1e+20, "valence_top_at": "near k = (0.06, 0.11, 1.44)", "distance_to_the_next_valence_band_eV": 0.21}, "ground_state": {"method": "r²SCAN", "program": "dft", "energy_above_hull_meV_per_atom": 38, "magnetic_order": "none"}, "notes_on_the_results": {"notes": ["The gap of these bands, 0.96 eV, is well under HSE06's with spin–orbit coupling, 1.72, but HSE06 can overstate the gaps of such compounds, so either may be the nearer.", "The remaining notes are on the crystal's structure and ground state.", "At its size, the gap in r²SCAN is typically 20 to 40% too narrow, by our tests, and can be under half the real one."]}, "run_times": {"this_property": ["r²SCAN single point with band energies, 6 runs (4 atoms, 108 k-points): from 6 s (bands at 2 k-points) to 20 s (bands at 320 k-points) on 4 vCPUs (Intel Xeon), summing to 77 s.", "BoltzTraP2, band interpolation and Boltzmann transport (4 atoms, 4 bands, 609 irreducible k-points): 9 s on 4 vCPUs (AMD EPYC).", "Together these used 5.7 vCPU-minutes."]}}